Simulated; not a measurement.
{"formula": "Tl2PbI2Br2", "space_group": "I4/mmm", "property": "refractive index and optical absorption", "method": {"name": "r²SCAN with spin–orbit coupling, by independent particles, with the shift that would give HSE06's gap without the coupling, and without excitons, local fields or phonons", "program": "dft", "known_error": "In our tests it missed 15 measured gaps of compounds of Tl, Pb or Bi by 0.4 eV on average, mostly too low, and eight refractive indices were 4% too high."}, "notes": ["Each transition is smeared by 0.1 eV, which limits how well an onset is placed.", "Local fields would lower the index and the absorption most for light polarised perpendicular to its layers. In our tests on four layered semiconductors, that index less the one within the layers was 0.2 to 0.6 too high, so a large birefringence may be half the real one, and a small one many times too small or of the wrong sign.", "If this is a halide perovskite, its gap with the coupling is far too narrow: in our tests by 0.5 eV with germanium, and in static cubic cells by 1.1 to 2.1 with tin and 1.5 with lead.", "The remaining notes are on the crystal's structure and ground state.", "Without spin–orbit coupling, the gap in r²SCAN+rVV10 of a halide of Tl or Pb is typically about 10% too narrow.", "With spin–orbit coupling a gap in r²SCAN+rVV10 is usually too narrow, so it needn't be nearer the real one than the gap without."], "caution": "Some of these results are doubtful; see the notes after them.", "structure": {"cell": {"a": 5.782, "c": 17.361}, "sites": [["Tl", "4e", 0, 0, 0.3702], ["Pb", "2a", 0, 0, 0], ["I", "4e", 0, 0, 0.1819], ["Br", "4c", 0, 0.5, 0]], "relaxed_in": "r²SCAN+rVV10", "starting_structure": "a calculated one from the Alexandria database"}, "values": {"refractive_index_at_long_wavelengths": 2.41, "electronic_permittivity": 5.81, "refractive_index_at_589_nm": 2.66, "refractive_index_at_589_nm_by_polarisation": {"across c": 2.44, "along c": 3.05}, "birefringence_at_long_wavelengths": 0.29, "birefringence_at_589_nm": 0.615, "abbe_number": null, "onset_of_direct_absorption_at_1_per_μm_eV": 1.62, "onset_above_band_gap_eV": 0.0, "onset_of_direct_absorption_at_10_per_μm_eV": 2.75, "direct_absorption_at_589_nm_per_μm": 3.5, "efficiency_of_an_ideal_solar_cell_0.5_μm_thick_by_direct_absorption_percent": 29.1}, "ground_state": {"method": "r²SCAN+rVV10", "program": "dft", "energy_above_hull_meV_per_atom": 103, "magnetic_order": "none"}, "notes_on_the_results": {"notes": ["Every transition is moved up by 0.24 eV, which without the coupling would make the least direct gap 2.54 eV, as in HSE06. The coupling narrows r²SCAN's least direct gap by 0.92 eV, to 1.39 eV, which the shift makes 1.62 eV. It narrows r²SCAN's band gap by 0.92 eV, and the same change turns the 2.54 eV in HSE06 into 1.62 eV.", "Some polarisation reaches 1 per μm at 1.62 eV, and at 1.93 eV all of them do, a spread of 0.30 eV. By axis, it is first reached at 1.62 eV across c and 1.93 eV along c.", "Up to 9 eV, the mean ε₂, smoothed by 0.1 eV, has a peak of 7.3 at 3.9 eV.", "Light of 589 nm lies above the direct gap, so the index there is the real part of a complex one, which we haven't tested and which can change fast with the wavelength. The mean index rises by 0.2716 from 656 to 486 nm, for an Abbe number of 6.1, which doesn't count, since the crystal absorbs at or near those wavelengths.", "Sunlight (AM1.5G) offers 24.7 mA/cm² above the band gap of 1.62 eV, of which a film 500 nm thick on a mirror, with no reflection at its front, absorbs 23.9. With only the radiative loss of a perfect absorber with that gap, a film's efficiency would be 29.1%.", "Without the coupling, by the same functional and shift, absorption would reach 1 per μm at 2.54 eV, which is at its band gap of 2.54 eV; the spread between polarisations would be 0.64 eV; the index at 589 nm would be 2.52; a film's efficiency would be 11.6%."]}, "run_times": {"this_property": ["r²SCAN single point, 2 runs (7 atoms): 5 s (32 k-points) and 7 s (147 k-points) on 4 vCPUs (Intel Xeon).", "r²SCAN single point with band energies, 2 runs (7 atoms, 32 k-points): 7 s (bands at 14 k-points) and 11 s (bands at 41 k-points) on 4 vCPUs (Intel Xeon).", "HSE06 single point with band energies (7 atoms, 32 k-points, bands at 3 k-points): 13 s on 16 vCPUs (Intel Xeon).", "r²SCAN+SOC single point with band energies (7 atoms, 32 k-points, with a search for the band edges over many further k-points): 9 s on 16 vCPUs (Intel Xeon).", "r²SCAN+SOC single point with independent-particle optics (7 atoms, 72 k-points, 4,608-point k-mesh for the optics, 186 bands): 7.9 min on 16 vCPUs (Intel Xeon).", "r²SCAN single point with independent-particle optics (7 atoms, 72 k-points, 4,608-point k-mesh for the optics, 93 bands): 79 s on 16 vCPUs (Intel Xeon).", "r²SCAN single point with independent-particle optics (7 atoms, 75 k-points, 93 bands, k·p interpolation between the k-points): 38 s on 4 vCPUs (Intel Xeon).", "Together these used 2.6 vCPU-hours."]}}